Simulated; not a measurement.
{"title": "Co-reactant's ligand exchange, on α-cristobalite SiO₂(101) with 4.9 single silanols per nm²: first InMe₃ binds at O–H and loses Me as CH₄; and in this step glycol replaces the grafted group's Me with OCH₂CH₂OH, releasing CH₄", "sort": "co-reactant's ligand exchange", "process": "Steps of this sort occur in a co-reactant's half-cycle of atomic layer deposition. These molecules and this surface are one of many combinations that were calculated for comparison, and need not be a working process.", "equation": "O–InMe₂* + glycol → O–InMe(OCH₂CH₂OH)* + CH₄", "notation": "A star marks what is bound to the surface. The atoms before a grafted atom count the surface's hydrogens that its ligands have taken, and it may be bonded to more. Me is methyl.", "surface": "α-cristobalite SiO₂(101) with 4.9 single silanols per nm², carrying the product of O–H* + InMe₃ → O–InMe₂* + CH₄. Its In atom is bonded to one O and one OH of the face's own", "molecules": ["InMe₃, trimethylindium (TMIn)", "glycol, ethylene glycol", "CH₄, methane"], "series": [{"series": "on α-cristobalite SiO₂(101) with 4.9 single silanols per nm²: first MMe₃ binds at O–H and loses Me as CH₄; and in this step glycol replaces the grafted group's Me with OCH₂CH₂OH, releasing CH₄", "what_changes": "the central atom M", "here": "In"}, {"series": "on α-cristobalite SiO₂(101) with 4.9 single silanols per nm²: first InMe₃ binds at O–H and loses Me as CH₄; and in this step HY replaces the grafted group's Me with Y, releasing CH₄", "what_changes": "the molecule HY", "here": "glycol"}], "method": {"slab": "The slab was cut from the bulk crystal, with two sheets of tetrahedra. Its lowest layers are held at the bulk's places, and their cut bonds are capped with H. Its top was annealed with the learned potential PET-MAD-S 1.6, and r²SCAN+rVV10 then chose among several forms. The cell has r²SCAN+rVV10's own lattice constants. For this record DFT relaxed all but the 40 held atoms of the slab's 120 (InSi₃₂C₂H₂₁O₆₄), in a periodic cell of 12.86 by 12.86 Å at 99° (1.63 nm²) that is 25 Å high. Any DFT that went into making the slab beforehand, as for its lattice constants, was done in our DFT code, another plane-wave PAW code.", "dft": "Plane-wave PAW DFT in VASP 6.6.1, with a cutoff of 500 eV, the Γ point alone, Gaussian smearing of 0.01 eV and a dipole correction. Each gas is one molecule in a box, at the same cutoff. The PAW datasets are VASP's C_GW_new, H_GW, In_d, O_GW_new and Si, whose projectors are applied in real space on slabs. Structures were converged on r²SCAN+rVV10's own forces, to 0.03 eV/Å unless a doubt says otherwise, by our optimiser, in which a learned potential only chooses the next point. Each energy is then a single point from a fresh start, with its total moment held at a whole number. Where a closed shell on a slab had orbitals that polarise easily, or a narrow gap, a start with opposed moments was tried too, and a triplet if that won, if the gap was narrow or, in r²SCAN+rVV10, if one atom had filled and empty levels close together. A molecule with a small gap was tried at other total moments. Other methods began from r²SCAN+rVV10's moments, and on a slab kept an open shell's total. The lowest state is given, and that search can miss a lower one. The values in HSE06-D3(BJ), rev-vdW-DF2 and RPBE are such single points on r²SCAN+rVV10's structures, and not those methods' own minima or saddles. RPBE has no dispersion term, so can put a state that dispersion binds, as it does a large adsorbed molecule, far too high. Short launches in RPBE start each run, seed its spins, and print the charges of r²SCAN+rVV10's orbitals, which they then hold still. Their energies and forces, of which VASP can warn, aren't used.", "search": "Paths were searched with the potential PET-MAD (PET-MAD-S 1.6, learned from r²SCAN without spin), with D3(BJ) added. From 6 choices of reacting atoms it relaxed 224 poses with the bonds half made, tried to climb from 32 of them to saddles, and drove the bonds from 20 other starts, and found 48 paths, repeats included. The choices were of these sorts: at the grafted In, with the molecule's hydrogen going straight to the Me; at the grafted In, with the molecule's proton passed on by an OH bonded to one Si; at the grafted In, with the molecule's proton passed on by an OH bonded to one In and one Si. A second learned potential made 192 further searches for saddles and relaxed 200 poses of the adsorbed gas. The path that is given began as the second potential's proposal. 10 of the lowest paths were then tried in DFT. The record gives one that runs downhill from the gas if there is one, and otherwise the lowest, preferring those without side reactions. Each saddle has a negative curvature in DFT, and was followed down on both sides. A lower path, or another reaction altogether, may exist. Any barrier between the gas and the path's start wasn't searched for in DFT.", "clusters": "A value “on a cluster” is the slab's in HSE06-D3(BJ), plus the named method's less HSE06-D3(BJ)'s on C4H21InO5Si2, which is cut from each structure around the reacting atoms, with H on its 7 cut bonds. A gas is its own cluster. Those runs are PySCF's, all-electron and scalar-relativistic (X2C), with density fitting and no counterpoise correction. The functionals are in x2c-TZVPPall with added diffuse functions, and the VV10 and rVV10 terms are evaluated on densities that were converged without them. Whatever the cluster leaves out, such as most of a molecule's binding by dispersion, stays the hybrid's. As a test of the cut, the change from r²SCAN+rVV10 to HSE06-D3(BJ) in the barrier differs by 0.02 eV between cluster and slab, or 2% of that value. In six other cases, ωB97M-V's values on a cluster lay a mean 0.07 eV (6%) from its values on the whole slab in our DFT code, mostly binding more, and 0.19 eV (25%) for one adsorption.", "zero_point_terms": "They are harmonic, from the vibrations of 20 atoms at and around the reacting bonds, with all the others held. Each is for r²SCAN+rVV10's own states, and needn't suit a method whose value is between others. None is given for a value whose free molecule isn't wholly among those atoms. DFT's are from central differences of 0.03 Å, which soften the turning of an X–H, so that a free H₂'s or HF's reads up to about 200i cm⁻¹. "}, "known_errors": ["This sort of step missed our check against measurements. Against 4 measured apparent activation energies, of silanes with silica's OH and of water with Al–CH₃, with zero-point terms added, r²SCAN+rVV10 was off by 0.27 eV on average (31% of their mean size), and too low in 2. On the same structures the error was 0.26 eV (30%) in HSE06-D3(BJ), 0.28 eV (33%) in rev-vdW-DF2, 0.48 eV (56%) in RPBE. Of 5 differences over 0.3 eV between those cases, r²SCAN+rVV10 had the right sign in 3, and was off by 0.45 eV (55%) on average. One reference was measured in supercritical CO₂, and one is our slope through two measured rates. No barrier of a metal precursor, or on a nitride, was checked. As a rough test of energies, one molecule's ligand exchanges in r²SCAN+rVV10 released this share of a whole cycle's measured heat, which includes the film's condensation: 72% for Al₂O₃. These checks, and any counts of repeated searches, are from calculations in our DFT code, another code. On our DFT code's structures for 81 cases, VASP's barriers and energies differed from that code's by a mean 0.016 eV in r²SCAN+rVV10 (1.4% of their mean size), by 0.009 eV or less in HSE06-D3(BJ) and RPBE (under 1%), and by 0.031 eV in rev-vdW-DF2 (3%). In the 38 quickest of 64 cases that were repeated whole, r²SCAN+rVV10's values differed by a median 0.013 eV (1%). But three of those searches ended with another path or site, and had values up to fourfold, or 1.5 eV, apart.", "In 97 random steps of this kind, searched with one potential, a second search with twice the tries found a path more than 0.1 eV lower, or one with no barrier, in 16, where barriers averaged 0.9 eV. Three slower ones hadn't ended, and neither search can find a mechanism that wasn't among its routes.", "In our DFT code, a finer k-mesh moved barriers and reaction energies by under 0.01 eV on average (under 1%), and by 0.17 eV at most.", "Energies are electronic ones, extrapolated to no smearing, with no zero-point, thermal or entropy terms and no spin–orbit coupling. They hold for this slab and coverage, and the slab's size wasn't varied for this case."], "reacting_bonds": {"site_and_mechanism": "at the grafted In, with the molecule's proton passed on by an OH bonded to one Si", "bonds_to_form": ["In112–O121", "H125–O105", "H109–C113"], "bonds_to_break": ["O121–H125", "O105–H109", "In112–C113"]}, "outcome": "One saddle was found on the path.", "values": [{"quantity": "barrier", "definition": "The energy of the saddle less that of the adsorbed complex. The path itself starts 0.10 eV above the latter, and no barrier between those two was calculated.", "eV": {"r²SCAN+rVV10": 1.07, "HSE06-D3(BJ)": 1.23, "rev-vdW-DF2": 1.15, "RPBE": 1.36, "ωB97M-V on a cluster": 1.28}, "agreement": "The slab's 3 methods with dispersion span 0.16 eV, or 15% of r²SCAN+rVV10's value.", "zero_point_term_to_add_eV": {"r²SCAN+rVV10": -0.12}}, {"quantity": "saddle's energy from the gas", "definition": "The energy of the saddle less that of the reactants apart. It's negative where the saddle lies below the gas's level.", "eV": {"r²SCAN+rVV10": -0.13, "HSE06-D3(BJ)": 0.09, "rev-vdW-DF2": 0.03, "RPBE": 0.82, "ωB97M-V on a cluster": 0.16}, "agreement": "The slab's 3 methods with dispersion disagree on the sign, and span 0.22 eV, or 169% of r²SCAN+rVV10's value. RPBE, without dispersion, has the opposite sign to r²SCAN+rVV10. ωB97M-V on a cluster has the opposite sign to r²SCAN+rVV10."}, {"quantity": "reverse barrier", "definition": "The energy of the saddle less that of the path's end.", "eV": {"r²SCAN+rVV10": 1.09, "HSE06-D3(BJ)": 1.19, "rev-vdW-DF2": 1.15, "RPBE": 1.37, "ωB97M-V on a cluster": 1.24}, "agreement": "The slab's 3 methods with dispersion span 0.10 eV, or 9% of r²SCAN+rVV10's value.", "zero_point_term_to_add_eV": {"r²SCAN+rVV10": -0.04}}, {"quantity": "adsorption energy", "definition": "The energy of the adsorbed complex less that of the reactants apart. It's negative where the gas binds. The value includes a change of the surface's own, in which O104–In112 parted. Only places near the reacting sites were searched.", "eV": {"r²SCAN+rVV10": -1.2, "HSE06-D3(BJ)": -1.14, "rev-vdW-DF2": -1.11, "RPBE": -0.54, "ωB97M-V on a cluster": -1.12}, "agreement": "The slab's 3 methods with dispersion agree on the sign, and span 0.09 eV, or 7% of r²SCAN+rVV10's value. RPBE, without dispersion, has the same sign as r²SCAN+rVV10."}, {"quantity": "reaction energy", "definition": "The energy of the products apart less that of the reactants apart. It's negative where the step releases energy. The surface after was relaxed from this path's end, and may not be in its lowest form.", "eV": {"r²SCAN+rVV10": -1.01, "HSE06-D3(BJ)": -0.9, "rev-vdW-DF2": -0.92, "RPBE": -0.72, "ωB97M-V on a cluster": -0.88}, "agreement": "The slab's 3 methods with dispersion agree on the sign, and span 0.11 eV, or 11% of r²SCAN+rVV10's value. RPBE, without dispersion, has the same sign as r²SCAN+rVV10."}, {"quantity": "reaction energy to the lowest product found", "definition": "The same equation's energy, to the lowest product of a separate search over sites and conformers, which a learned potential proposed and DFT relaxed. No path to that product was calculated. This case's series take this value. Its route or site, before it relaxed: at the grafted In, with the molecule's proton passed on by an OH bonded to one In and one Si. In it O104 is bonded to H125, Si81 and In112; In112 is bonded to O121, O98, C113, O124 and O104; O121 is bonded to C122 and In112; H125 is bonded to O104.", "eV": {"r²SCAN+rVV10": -1.49, "HSE06-D3(BJ)": -1.33, "rev-vdW-DF2": -1.33, "RPBE": -1.02}, "agreement": "The slab's 3 methods with dispersion agree on the sign, and span 0.16 eV, or 11% of r²SCAN+rVV10's value. RPBE, without dispersion, has the same sign as r²SCAN+rVV10."}, {"quantity": "reaction energy before anything leaves", "definition": "The energy of the path's end less that of the reactants apart.", "eV": {"r²SCAN+rVV10": -1.22, "HSE06-D3(BJ)": -1.11, "rev-vdW-DF2": -1.11, "RPBE": -0.55, "ωB97M-V on a cluster": -1.08}, "agreement": "The slab's 3 methods with dispersion agree on the sign, and span 0.11 eV, or 9% of r²SCAN+rVV10's value. RPBE, without dispersion, has the same sign as r²SCAN+rVV10."}, {"quantity": "desorption energy of what leaves", "definition": "The energy of the products apart less that of the path's end. It includes the surface's relaxation afterwards, and no barrier to it was searched for.", "eV": {"r²SCAN+rVV10": 0.21, "HSE06-D3(BJ)": 0.2, "rev-vdW-DF2": 0.19, "RPBE": -0.18, "ωB97M-V on a cluster": 0.2}, "agreement": "The slab's 3 methods with dispersion agree on the sign, and span 0.02 eV, or 10% of r²SCAN+rVV10's value. RPBE, without dispersion, has the opposite sign to r²SCAN+rVV10.", "zero_point_term_to_add_eV": {"r²SCAN+rVV10": -0.03}}], "rate_constants": {"about": "log₁₀ of rates in s⁻¹ over one saddle at one site, by harmonic transition-state theory. Each takes its method's energies, and r²SCAN+rVV10's quantum vibrations of the atoms that the zero-point terms cover, with those under 50 cm⁻¹ raised to that. The spread is that of the methods with dispersion. It isn't the whole error, since tunnelling, other paths, anharmonic motion and the other atoms' entropy are left out. None is given where a barrier is too low for the theory, or from a molecule that the method binds by under 3kT. They haven't been checked against measurements, and aren't rates of growth or etching.", "tables": [{"of": "From the adsorbed complex over the saddle. The molecule can desorb instead, so this doesn't rank gases by how readily they react.", "rates": [{"celsius": 100, "log10_per_second": {"r²SCAN+rVV10": -0.9, "HSE06-D3(BJ)": -3.1, "rev-vdW-DF2": -2.0, "RPBE": -4.9, "ωB97M-V on a cluster": -3.8}, "spread_in_decades": 2.9}, {"celsius": 200, "log10_per_second": {"r²SCAN+rVV10": 1.8, "HSE06-D3(BJ)": 0.1, "rev-vdW-DF2": 1.0, "RPBE": -1.3, "ωB97M-V on a cluster": -0.4}, "spread_in_decades": 2.2}, {"celsius": 300, "log10_per_second": {"r²SCAN+rVV10": 3.6, "HSE06-D3(BJ)": 2.2, "rev-vdW-DF2": 2.9, "RPBE": 1.0, "ωB97M-V on a cluster": 1.8}, "spread_in_decades": 1.8}, {"celsius": 400, "log10_per_second": {"r²SCAN+rVV10": 4.9, "HSE06-D3(BJ)": 3.6, "rev-vdW-DF2": 4.3, "RPBE": 2.7, "ωB97M-V on a cluster": 3.3}, "spread_in_decades": 1.6}]}, {"of": "Backwards from the path's end over the saddle. The molecule can desorb instead, so this doesn't rank gases by how readily they react.", "rates": [{"celsius": 100, "log10_per_second": {"r²SCAN+rVV10": -3.8, "HSE06-D3(BJ)": -5.2, "rev-vdW-DF2": -4.5, "RPBE": null, "ωB97M-V on a cluster": -5.8}, "spread_in_decades": 2.0}, {"celsius": 200, "log10_per_second": {"r²SCAN+rVV10": -0.9, "HSE06-D3(BJ)": -2.0, "rev-vdW-DF2": -1.5, "RPBE": null, "ωB97M-V on a cluster": -2.5}, "spread_in_decades": 1.6}, {"celsius": 300, "log10_per_second": {"r²SCAN+rVV10": 1.0, "HSE06-D3(BJ)": 0.1, "rev-vdW-DF2": 0.5, "RPBE": null, "ωB97M-V on a cluster": -0.3}, "spread_in_decades": 1.3}, {"celsius": 400, "log10_per_second": {"r²SCAN+rVV10": 2.3, "HSE06-D3(BJ)": null, "rev-vdW-DF2": null, "RPBE": null, "ωB97M-V on a cluster": null}}]}]}, "notes": ["HSE06-D3(BJ)'s exact exchange is on VASP's coarser grid (PRECFOCK = Fast). "], "states": {"about": "All of these are r²SCAN+rVV10's, unless a key names another method. An atom's number is its place in the cell, and a bonded neighbour is any atom within about 1.3 times the sum of the covalent radii, which at a saddle can be a mere contact. Energies count from the surface before the step, with any arriving gas far away. An imaginary wavenumber is from DFT's curvature along a direction that the optimiser's model gave, so its size is roughly a lower limit. Stiff vibrations are the harmonic ones above 1300 cm⁻¹, of the atoms around the reacting bonds alone. A slab's gap and edges are those of the whole thin slab at its k-points, surface states and underside included, so they aren't the material's own. Where a molecule has no bound empty level, its LUMO is a state of its box. The dipole is the whole cell's, and is positive where its positive end is on top. Bader's charges are from VASP's smooth valence density, in basins that critic2 found, and in tests lay up to 0.23 e from those of our DFT code (about 6% of Si's, and 10% of H's). ", "in_order": [{"state": "the surface before the step", "is": "a minimum", "lengths_Å": {"H109–C113": 2.89, "O105–H109": 0.98, "In112–C113": 2.14}, "bonded_neighbours_Å": {"O105": "H109 0.98, Si82 1.63", "H109": "O105 0.98", "In112": "O98 2.12, O104 2.44, C113 2.14, C117 2.14", "C113": "H116 1.09, H115 1.09, H114 1.09, In112 2.14"}, "bader_charges_e": {"O105": -1.5, "H109": 0.69, "In112": 1.4, "C113": -0.23}, "gap_eV": {"r²SCAN+rVV10": 5.19, "HSE06-D3(BJ)": 5.89}, "band_edges_from_the_vacuum_eV": {"r²SCAN+rVV10": {"highest_filled": -6.59, "lowest_empty": -1.4}, "HSE06-D3(BJ)": {"highest_filled": -7.14, "lowest_empty": -1.25}}, "dipole_e_Å": 0.17}, {"state": "the arriving gas", "is": "a molecule of C₂H₆O₂", "lengths_Å": {"O121–H125": 0.96}, "stiff_vibrations_per_cm": [1347, 1413, 1479, 2979, 3080, 3751], "bonded_neighbours_Å": {"O121": "H125 0.96, C122 1.42", "H125": "O121 0.96"}, "bader_charges_e": {"O121": -1.19, "H125": 0.64}, "homo_lumo_gap_eV": {"r²SCAN+rVV10": 6.16, "HSE06-D3(BJ)": 6.82}}, {"state": "the adsorbed complex", "is": "a minimum off the path, the lowest that was found with the gas whole, which may lie at another site", "energy_eV": -1.2, "lengths_Å": {"O121–H125": 1.0, "O121–In112": 2.39, "H125–O104": 1.62}, "bonded_neighbours_Å": {"O104": "H108 0.99, Si81 1.63", "In112": "O98 2.10, O121 2.39, C117 2.14, C113 2.15", "O121": "H125 1.00, C122 1.45, In112 2.39", "H125": "O121 1.00"}, "bader_charges_e": {"O104": -1.51, "In112": 1.4, "O121": -1.22, "H125": 0.68, "sum over the atoms from the gas": 0.05}, "gap_eV": {"r²SCAN+rVV10": 5.33, "HSE06-D3(BJ)": 5.96}, "dipole_e_Å": 0.59, "other_bonds_since_the_reactants": "O104–In112 parted"}, {"state": "the path's start", "is": "a minimum", "energy_eV": -1.1, "lengths_Å": {"In112–O121": 3.07, "H125–O105": 3.02, "H109–C113": 2.92, "O121–H125": 0.99, "O105–H109": 0.99, "In112–C113": 2.14}}, {"state": "the saddle", "is": "a saddle", "energy_eV": -0.13, "lengths_Å": {"In112–O121": 2.35, "H125–O105": 1.53, "H109–C113": 1.37, "O121–H125": 1.0, "O105–H109": 1.28, "In112–C113": 2.37}, "angles_deg": {"H125–O121–In112": 88, "C113–In112–O121": 83, "O121–H125–O105": 169, "H109–O105–H125": 78, "O105–H109–C113": 163, "In112–C113–H109": 74}, "imaginary_wavenumber_per_cm": 1141, "bonded_neighbours_Å": {"O105": "Si82 1.61", "H109": "C113 1.37", "In112": "O98 2.02, O121 2.35, O104 2.58, C117 2.14, C113 2.37", "C113": "H116 1.09, H115 1.10, H114 1.10, H109 1.37, In112 2.37", "O121": "H125 1.00, C122 1.44, In112 2.35", "H125": "O121 1.00"}, "bader_charges_e": {"O105": -1.48, "H109": 0.44, "In112": 1.62, "C113": -0.41, "O121": -1.24, "H125": 0.67}, "gap_eV": {"r²SCAN+rVV10": 5.33, "HSE06-D3(BJ)": 6.14}, "dipole_e_Å": 0.62}, {"state": "the path's end", "is": "a minimum", "energy_eV": -1.22, "lengths_Å": {"In112–O121": 2.07, "H125–O105": 1.02, "H109–C113": 1.09, "O121–H125": 1.53, "O105–H109": 3.07, "In112–C113": 4.04}, "bonded_neighbours_Å": {"O105": "H125 1.02, Si82 1.60", "H109": "C113 1.09", "In112": "O98 2.01, O121 2.07, O104 2.38, C117 2.13", "C113": "H116 1.09, H114 1.09, H109 1.09, H115 1.09", "O121": "C122 1.44, In112 2.07", "H125": "O105 1.02"}, "bader_charges_e": {"O105": -1.53, "H109": 0.03, "In112": 1.64, "C113": -0.07, "O121": -1.16, "H125": 0.7}, "gap_eV": {"r²SCAN+rVV10": 4.83, "HSE06-D3(BJ)": 5.9}, "dipole_e_Å": 0.42}, {"state": "the surface after the step", "is": "a minimum", "lengths_Å": {"In112–O121": 2.07, "H125–O105": 1.02, "O121–H125": 1.53}, "bonded_neighbours_Å": {"O105": "H125 1.02, Si82 1.60", "In112": "O98 2.01, O121 2.07, O104 2.38, C117 2.13", "O121": "C122 1.43, In112 2.07", "H125": "O105 1.02"}, "bader_charges_e": {"O105": -1.52, "In112": 1.64, "O121": -1.17, "H125": 0.7}, "gap_eV": {"r²SCAN+rVV10": 4.78, "HSE06-D3(BJ)": 5.84}, "band_edges_from_the_vacuum_eV": {"r²SCAN+rVV10": {"highest_filled": -6.47, "lowest_empty": -1.69}, "HSE06-D3(BJ)": {"highest_filled": -7.29, "lowest_empty": -1.45}}, "dipole_e_Å": 0.46}, {"state": "the leaving gas", "is": "a molecule of CH₄", "lengths_Å": {"H109–C113": 1.09}, "bonded_neighbours_Å": {"H109": "C113 1.09", "C113": "H116 1.09, H114 1.09, H109 1.09, H115 1.09"}, "bader_charges_e": {"H109": 0.01, "C113": 0.01}, "homo_lumo_gap_eV": {"r²SCAN+rVV10": 9.67, "HSE06-D3(BJ)": 10.15}}]}, "structures": {"about": "Positions in Å of the reacting groups and the atoms that hold them, with the vacuum along +z. The slab is periodic in its plane, so two bonded atoms may be printed a cell apart. The minima and saddles are r²SCAN+rVV10's.", "the path's start": "Si82 3.45 2.78 12.83; O98 3.41 -1.38 13.89; O104 6.87 -1.43 14.07; O105 3.28 2.32 14.36; H109 3.00 1.42 14.68; In112 4.89 -1.34 15.44; C113 5.46 0.63 16.04; H114 5.61 1.26 15.16; H115 6.40 0.56 16.59; H116 4.70 1.10 16.67; C117 4.83 -3.39 16.06; O121 2.26 0.24 15.54; C122 0.97 0.49 16.12; C123 0.88 1.94 16.54; O124 0.88 2.87 15.43; H125 2.27 -0.48 14.87; H126 0.85 -0.13 17.01; H127 0.18 0.24 15.41; H128 1.71 2.19 17.21; H129 -0.06 2.10 17.07; H130 1.79 2.87 15.06", "the saddle": "Si82 3.43 2.74 12.81; O98 3.40 -1.31 13.82; O104 6.74 -1.28 14.13; O105 3.38 2.10 14.28; H109 4.48 1.59 14.72; In112 4.56 -0.70 15.36; C113 5.64 1.40 15.40; H114 6.00 2.20 14.74; H115 6.52 0.74 15.46; H116 5.47 1.82 16.39; C117 5.14 -1.96 16.99; O121 2.74 0.56 16.16; C122 1.31 0.48 16.30; C123 0.76 1.87 16.59; O124 0.95 2.78 15.50; H125 2.88 1.19 15.40; H126 1.09 -0.18 17.14; H127 0.86 0.06 15.39; H128 1.24 2.27 17.49; H129 -0.31 1.81 16.75; H130 1.88 2.74 15.18", "the path's end": "Si82 3.43 2.77 12.82; O98 3.41 -1.48 13.82; O104 6.78 -1.15 14.18; O105 3.23 2.21 14.30; H109 6.30 2.05 14.39; In112 4.72 -1.34 15.34; C113 6.75 2.14 15.38; H114 7.34 3.06 15.40; H115 7.41 1.29 15.57; H116 5.96 2.19 16.13; C117 5.58 -2.84 16.60; O121 3.81 0.42 15.97; C122 2.50 0.07 16.44; C123 1.71 1.27 16.91; O124 1.15 2.05 15.86; H125 3.63 1.45 14.86; H126 2.59 -0.62 17.29; H127 1.93 -0.44 15.64; H128 2.35 1.91 17.54; H129 0.87 0.92 17.51; H130 1.89 2.32 15.27"}, "run_times": ["search for the lowest product with the learned potential PET-MAD and D3(BJ), 2 runs (125 to 130 atoms): 471 to 742 s each on 16 vCPUs (AMD EPYC, Intel Xeon).", "first guesses at the step's saddles with the learned potential PET-MAD and D3(BJ), 2 runs (125 to 130 atoms): 348 to 521 s each on 16 vCPUs (AMD EPYC, Intel Xeon).", "relaxations with a learned potential, and not DFT, 3 runs (120 to 130 atoms): 27 to 85 s each on one shared H100.", "checks of the proposed structures with the learned potential PET-MAD and D3(BJ), 3 runs (125 to 130 atoms): 53 to 392 s each on 8 vCPUs (AMD EPYC).", "search for the step's paths with the learned potential PET-MAD and D3(BJ) (130 atoms): 4,130 s on 16 vCPUs (AMD EPYC).", "searches for saddles and their ends with a learned potential, and not DFT, 3 runs (130 atoms): 22 to 361 s each on one shared H100.", "single points of a molecule or a capped cluster in HSE06-D3(BJ), ωB97M-V, r²SCAN+rVV10, in a triple-zeta basis, in PySCF, 3 runs (5 to 23 atoms): 11 to 243 s each on 8 vCPUs (AMD EPYC).", "single points of a molecule or a capped cluster in HSE06-D3(BJ), ωB97M-V, r²SCAN+rVV10, in a triple-zeta basis, in PySCF, 4 runs (28 to 33 atoms): 241 to 416 s each on 16 vCPUs (AMD EPYC, Intel Xeon)."]}